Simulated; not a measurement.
{"formula": "Sc5TiRh6", "space_group": "Cmmm", "property": "relaxed structure and formation energy", "method": {"name": "r²SCAN", "program": "dft", "known_error": "On alloys and other crystals with few anions or none in our tests, it missed measured formation enthalpies by 0.05 eV per atom and volumes by 1.5% on average. Its competing phases and elements may have used any of our builds. Put on one zero, their energies agreed within 0.13 meV per atom in nine of ten, but about one magnetic run in fifty ended in another state."}, "notes": ["A learned potential took the relaxation's first steps, and DFT finished it. No distortion of lower symmetry was looked for, except any that an order of spins or orbitals brings, so the crystal may be unstable against one.", "The hull is built from a list of measured and predicted phases of these elements, in the same method. Most of those were relaxed by a learned potential and then loosely by DFT, which in a few left the potential's cell as it was.", "In our tests the cohesive energies of 22 transition metals missed by 0.4 eV per atom on average, and a compound carries its elements' errors in proportion.", "The states at the Fermi level are averaged over about 0.1 eV.", "A label such as Sc1 counts that element's sites, in the structure's order.", "The formation energy is relative to hcp Sc (ferromagnetic in r²SCAN, unlike the real metal; the moments lower that metal by about 40 meV per Sc atom), ω-Ti (lower in r²SCAN than its usual form) and fcc Rh.", "Our list of phases has no other structure of this formula, so none was compared."], "structure": {"cell": {"a": 4.512, "b": 13.549, "c": 6.383}, "sites": [["Sc", "2a", 0, 0, 0], ["Sc", "4i", 0, 0.3334, 0], ["Sc", "4j", 0, 0.3332, 0.5], ["Ti", "2d", 0, 0, 0.5], ["Rh", "4l", 0, 0.5, 0.2605], ["Rh", "8n", 0, 0.1623, 0.2542]], "relaxed_in": "r²SCAN", "before_relaxation": {"source": "a calculated one from the Alexandria database", "space_group": "Cmmm", "cell": {"a": 4.484, "b": 13.456, "c": 6.581}, "sites": [["Sc", "2a", 0, 0, 0], ["Sc", "4i", 0, 0.3336, 0], ["Sc", "4j", 0, 0.3333, 0.5], ["Ti", "2d", 0, 0, 0.5], ["Rh", "4l", 0, 0.5, 0.2611], ["Rh", "8n", 0, 0.1627, 0.2544]]}}, "values": {"formation_energy_eV_per_atom": -1.018, "energy_above_hull_meV_per_atom": 13, "cohesive_energy_eV_per_atom": 5.81, "band_gap_eV": 0.0, "states_at_fermi_level_per_eV_per_atom": 0.51, "unenhanced_sommerfeld_coefficient_mJ_per_K2_per_mol_of_atoms": 1.21, "density_g_per_cm3": 7.57, "volume_Å3_per_atom": 16.26, "magnetic_order": "none", "dimensions_of_bonding": 3, "is_polar": false, "nearest_neighbours_Å": {"Ti–Rh": 2.7, "Sc–Rh": 2.73}, "neighbours": {"Sc1": "8 Rh (4 at 2.73 and 4 at 2.80 Å), 4 Sc at 3.19 Å and 2 Ti at 3.19 Å", "Sc2": "8 Rh (4 at 2.78, 2 at 2.80 and 2 at 2.83 Å) and 6 Sc at 3.19 Å", "Sc3": "8 Rh (2 at 2.73, 4 at 2.75 and 2 at 2.80 Å), 4 Sc at 3.19 Å and 2 Ti at 3.19 Å", "Ti": "8 Rh (4 at 2.70 and 4 at 2.73 Å) and 6 Sc at 3.19 Å", "Rh1": "2 Ti at 2.73 Å, 6 Sc (2 at 2.73 and 4 at 2.80 Å) and 5 Rh (1 at 3.06 and 4 at 3.15 Å)", "Rh2": "1 Ti at 2.70 Å, 7 Sc at 2.73 to 2.83 Å and 6 Rh at 3.14 to 3.28 Å"}, "lowest_mixture_of_other_formulas": [{"formula": "ScRh", "space_group": "Pm-3m", "share_of_atoms": 0.833, "formation_energy_eV_per_atom": -1.075, "structure_is_from": "the Materials Project"}, {"formula": "TiRh", "space_group": "Cmcm", "share_of_atoms": 0.167, "formation_energy_eV_per_atom": -0.814, "structure_is_by_analogy": true}], "energy_above_that_mixture_meV_per_atom": 13}, "notes_on_the_results": {"notes": ["The relaxed crystal is itself among the listed phases, one from Alexandria.", "No lower state came from starting with parallel or opposed spins."]}, "run_times": {"relaxation_and_ground_state": ["The learned potential PET-MAD, first guess at the structure, which DFT may not use (12 atoms): 14 s on 4 vCPUs (AMD EPYC).", "r²SCAN single point, 6 runs (12 atoms): from 12 s (160 k-points, light settings) to 29 s (160 k-points, spin-polarised, light settings) on 4 vCPUs (AMD EPYC), summing to 2.0 min.", "r²SCAN single point, 5 runs: from 13 s (12 atoms, 480 k-points) to 26 s (24 atoms, 96 k-points, spin-polarised, light settings) on 16 vCPUs (AMD EPYC), summing to 97 s.", "r²SCAN relaxation, 2 runs (12 atoms): 7 s (192 k-points, 5 steps) and 18 s (480 k-points, 4 steps) on 16 vCPUs (AMD EPYC).", "r²SCAN single point with band energies (12 atoms, 216 k-points, bands at 214 k-points): 14 s on 16 vCPUs (AMD EPYC).", "Together these used 45 vCPU-minutes."]}}